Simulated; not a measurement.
{"formula": "Mn3VTe8", "space_group": "R-3m", "property": "relaxed structure and formation energy", "method": {"name": "r²SCAN+rVV10", "program": "dft", "known_error": "On layered crystals in our tests, it missed measured formation enthalpies by 0.08 eV per atom and volumes by 1.9% on average. Its competing phases and elements may have used any of our builds. Put on one zero, their energies agreed within 0.13 meV per atom in nine of ten, but about one magnetic run in fifty ended in another state."}, "notes": ["A learned potential took the relaxation's first steps, and DFT finished it. No distortion of lower symmetry was looked for, except any that an order of spins or orbitals brings, so the crystal may be unstable against one.", "The values with spin–orbit coupling rest on a further run, with no atom moved and the spins started along c. All the others leave it out.", "The hull is built from a list of measured and predicted phases of these elements, in the same method. Most of those were relaxed by a learned potential and then loosely by DFT, which in a few left the potential's cell as it was.", "In our tests the cohesive energies of 22 transition metals missed by 0.4 eV per atom on average, and a compound carries its elements' errors in proportion.", "The states at the Fermi level are averaged over about 0.1 eV.", "A label such as Te1 counts that element's sites, in the structure's order.", "The formation energy is relative to antiferromagnetic δ-Mn (lower in r²SCAN+rVV10 than its usual form), bcc V and trigonal Te.", "Our list of phases has no other structure of this formula, so none was compared.", "r²SCAN+rVV10 can give a metal moments that are too large, or that the real one lacks, and can choose the wrong order."], "caution": "Some of these results are doubtful; see the notes after them.", "values": {"formation_energy_eV_per_atom": -0.414, "energy_above_hull_meV_per_atom": 30, "cohesive_energy_eV_per_atom": 3.36, "band_gap_eV": 0.0, "states_at_fermi_level_per_eV_per_atom": 0.4, "unenhanced_sommerfeld_coefficient_mJ_per_K2_per_mol_of_atoms": 0.94, "density_g_per_cm3": 6.36, "volume_Å3_per_atom": 26.91, "magnetic_order": "ferromagnetic", "kind_of_order_is_decided_in_this_method": false, "net_moment_μB_per_formula_unit": 10.78, "formation_energy_with_spin_orbit_eV_per_atom": -0.417, "band_gap_with_spin_orbit_eV": 0.0, "states_at_fermi_level_with_spin_orbit_per_eV_per_atom": 0.4, "dimensions_of_bonding": 2, "is_polar": false, "nearest_neighbours_Å": {"Mn–Te": 2.7, "V–Te": 2.71}, "neighbours": {"Mn": "6 Te (2 at 2.70 and 4 at 2.71 Å) [MnTe₆ octahedron]", "V": "6 Te at 2.71 Å [VTe₆ octahedron]", "Te1": "3 Mn at 2.70 Å", "Te2": "2 Mn at 2.71 Å and 1 V at 2.71 Å"}, "shortest_distances_of_other_pairs_Å": {"Mn–Mn": 3.82, "Mn–V": 3.82}, "lowest_mixture_of_other_formulas": [{"formula": "MnTe2", "space_group": "P-3m1", "share_of_atoms": 0.75, "formation_energy_eV_per_atom": -0.41, "structure_is_by_analogy": true}, {"formula": "VTe2", "space_group": "Pa-3", "share_of_atoms": 0.25, "formation_energy_eV_per_atom": -0.547, "structure_is_by_analogy": true}], "energy_above_that_mixture_meV_per_atom": 30}, "structure": {"cell": {"a": 7.64, "c": 19.168}, "sites": [["Mn", "9d", 0.5, 0, 0.5], ["V", "3b", 0, 0, 0.5], ["Te", "6c", 0, 0, 0.2477], ["Te", "18h", 0.1666, 0.8334, 0.0847]], "relaxed_in": "r²SCAN+rVV10", "before_relaxation": {"source": "a calculated one from the Alexandria database", "space_group": "R-3m", "cell": {"a": 7.605, "c": 19.756}, "sites": [["Mn", "9d", 0.5, 0, 0.5], ["V", "3b", 0, 0, 0.5], ["Te", "6c", 0, 0, 0.2456], ["Te", "18h", 0.1659, 0.8341, 0.0866]]}}, "notes_on_the_results": {"notes": ["Through its 6 Te, Mn shares edges with 4 Mn and 2 V. Through its 6 Te, V shares edges with 6 Mn.", "The strongest bonds, judged by their lengths, form layers, and the shortest contact between those is Te–Te at 3.93 Å.", "The MnTe₂ in the mixture lies 5 meV per atom below a measured form, which is in space group Pa-3 (COD 1011352).", "The relaxed crystal is itself among the listed phases, one from Alexandria.", "The magnetic order is undecided, since the lowest states are too close to rank with confidence."]}, "run_times": {"relaxation_and_ground_state": ["The learned potential PET-OMat, first guess at the structure, which DFT may not use (12 atoms): 8 s on 4 vCPUs (AMD EPYC).", "r²SCAN+rVV10 single point (12 atoms, 3×3×3 k-mesh, spin-polarised): 13 s on 4 vCPUs (AMD EPYC).", "r²SCAN+rVV10 single point, 12 runs (spin-polarised, light settings): from 8 s (12 atoms, 5×5×5 k-mesh) to 26 s (24 atoms, 64 k-points) on 16 vCPUs (AMD EPYC), summing to 3.0 min.", "r²SCAN+rVV10 relaxation, 8 runs (spin-polarised): from 11 s (12 atoms, 5×5×5 k-mesh, 2 steps) to 1.8 min (48 atoms, 100 k-points, 4 steps) on 16 vCPUs (AMD EPYC), summing to 6.0 min.", "r²SCAN+rVV10 single point with band energies (12 atoms, 400 k-points, bands at 101 k-points, spin-polarised): 43 s on 16 vCPUs (AMD EPYC).", "r²SCAN+rVV10 single point with density of states (12 atoms, 4×4×4 k-mesh, 8×8×8 k-mesh for the density of states, spin-polarised): 16 s on 16 vCPUs (AMD EPYC).", "r²SCAN+rVV10+SOC single point with density of states (12 atoms, 4×4×4 k-mesh, 8×8×8 k-mesh for the density of states): 52 s on 16 vCPUs (AMD EPYC).", "Together these used 2.9 vCPU-hours."]}}